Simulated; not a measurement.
{"formula": "BaCaNiZn", "space_group": "R3m", "property": "Bader charges", "method": {"name": "r²SCAN+rVV10, with Bader's analysis of the density", "program": "our DFT code", "known_error": "In our tests on over 100 crystals, our DFT code's and VASP's mean charges of an element differed by 0.01 e in the median, and by about 0.3 e at most, in perchlorates, where our DFT code's match a calculation with all the electrons."}, "notes": ["A Bader charge is not an oxidation state: in a salt it's usually smaller, and in an alloy it also counts how the atoms share the space.", "Our own script averages the atoms' charges, and gives any maximum of the density on a bond between two like atoms of a non-metal or metalloid to those atoms.", "Electrons between the atoms, as in an electride, count as an atom's unless the density has a maximum there."], "structure": {"cell": {"a": 4.229, "c": 23.383}, "sites": [["Ba", "3a", 0, 0, 0], ["Ca", "3a", 0, 0, 0.1717], ["Ni", "3a", 0, 0, 0.4273], ["Zn", "3a", 0, 0, 0.7623]], "relaxed_in": "r²SCAN+rVV10", "starting_structure": "a calculated one from the Alexandria database"}, "values": {"mean_charges_e": {"Ba": 0.85, "Ca": 0.94, "Ni": -1.15, "Zn": -0.65}, "mean_basin_volumes_Å3": {"Ba": 38.8, "Ca": 29.1, "Ni": 28.0, "Zn": 24.8}}, "ground_state": {"method": "r²SCAN+rVV10", "program": "our DFT code", "energy_above_hull_meV_per_atom": 60, "magnetic_order": "none"}, "run_times": {"this_property": ["Our DFT code, r²SCAN+rVV10 single point with Bader charges (4 atoms, 2,048 k-points): 48 s on 4 vCPUs (AMD EPYC)."]}}